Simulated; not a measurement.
{"formula": "LaYPt2Si2", "space_group": "P-3m1", "property": "orbital make-up of the electronic states", "method": {"name": "r²SCAN, with Löwdin's projections of the states", "program": "our DFT code", "known_error": "In our tests on 61 crystals, our DFT code and VASP agreed within 0.05 eV on a centre and 1 point on a share nine times in ten, but another choice of orbitals often changes a share by 10 to 60% of itself, and typically moves a centre by 0.1 eV, or by 0.3 for an early metal's d and 0.7 for a metal's p."}, "notes": ["Our DFT code projects the states on free atoms' orbitals, made orthogonal by Löwdin's method, and our own script averages over energy, so counts and shares are approximate.", "A shell's centre is the mean energy of the middle 80% of its filled states, over all its element's atoms, and its marks are the means around their 10% and 90% points. Its count includes its share of the bonds, so a formally empty shell has one too.", "Energies are from the Fermi level, and states are counted down to −12 eV, or −17 for La 5d, Y 4d and Si 3p. A shell may have gaps between its marks, so its centre is a mean and needn't be a level. Weight in a distant band can pull a mark far out, and the centre too.", "Densities of states are of both spins, and are converged to about 5%, except beside narrow peaks and in dips. Those at the Fermi level are averaged over about 0.1 eV, so beside a steep edge they take in its tail.", "The rest of the states lies in shells that aren't named, such as most elements' outer s, or in no orbital, as between the atoms. Most metals' empty p shells aren't projected on, so their neighbours' counts and shares take in part of that weight.", "The d shells of La and Y are wide enough to take in part of the neighbours' states, so their weight in the filled states and at the Fermi level can be too high.", "The f shell of La is empty in the free atom, so its count is mixed in from other states, and its weight in the filled states and at the Fermi level depends much on the projection.", "These states are calculated without spin–orbit coupling, which would split Pt 5d."], "values": {"filled_shells": {"La 5d": {"electrons_per_atom": 2.0, "centre_eV": -2.45, "lower_mark_eV": -7.1, "upper_mark_eV": -0.2}, "La 4f": {"electrons_per_atom": 0.2, "centre_eV": -1.81, "lower_mark_eV": -5.0, "upper_mark_eV": -0.2}, "Y 4d": {"electrons_per_atom": 1.9, "centre_eV": -2.74, "lower_mark_eV": -7.2, "upper_mark_eV": -0.3}, "Pt 5d": {"electrons_per_atom": 8.9, "centre_eV": -3.82, "lower_mark_eV": -5.3, "upper_mark_eV": -2.1}, "Si 3p": {"electrons_per_atom": 3.0, "centre_eV": -2.93, "lower_mark_eV": -5.5, "upper_mark_eV": -0.3}}, "states_at_the_fermi_level_per_eV_per_atom": 0.7, "mean_states_per_eV_per_atom_in_ranges_from_the_fermi_level": {"−1.5 to 0 eV": 0.66, "−0.3 to 0 eV": 0.81, "0 to 0.3 eV": 0.54, "0 to 1.5 eV": 0.52}, "shares_at_the_fermi_level_percent": {"Si 3p": 36, "Pt 5d": 19, "La 5d": 19, "Y 4d": 14, "La 4f": 2, "the rest": 9}, "states_at_the_fermi_level_per_eV_per_atom_of_its_element": {"La 5d": 0.79, "La 4f": 0.097, "Y 4d": 0.6, "Pt 5d": 0.4, "Si 3p": 0.76}}, "structure": {"cell": {"a": 4.165, "c": 8.456}, "sites": [["La", "1a", 0, 0, 0], ["Y", "1b", 0, 0, 0.5], ["Pt", "2d", "1/3", "2/3", 0.2658], ["Si", "2d", "1/3", "2/3", 0.7387]], "relaxed_in": "r²SCAN", "starting_structure": "a calculated one from the Alexandria database"}, "ground_state": {"method": "r²SCAN", "program": "our DFT code", "energy_above_hull_meV_per_atom": 32, "magnetic_order": "none"}, "notes_on_the_results": {"notes": ["Within 1.5 eV of the Fermi level the density of states, per eV and atom and averaged over about 0.1 eV, is highest (0.88) at −0.40 eV. It stays above half of that from −1.48 to +0.97 eV. Within 1.5 eV of the Fermi level it is lowest (0.42) at the lower end of that range."]}, "run_times": {"this_property": ["Our DFT code, r²SCAN single point with density of states (6 atoms, 500 k-points, 2,592-point k-mesh for the density of states): 11 s on 16 vCPUs (AMD EPYC)."]}}